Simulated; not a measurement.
{"formula": "Rh2(SO4)3", "space_group": "R-3", "property": "Seebeck coefficient against doping and temperature", "of": {"carriers": "electrons"}, "method": {"name": "Boltzmann equation at a constant relaxation time, on HSE06's bands with spin–orbit coupling, as our own script fitted them to its levels and r²SCAN's", "program": "The DFT code and BoltzTraP2 26.3.1", "known_error": "In our only tests with gaps over 1 eV in r²SCAN, on three oxides and TiCoSb, whose gaps reach 2.2 eV, it fell short of all 14 measured coefficients, typically by a third."}, "notes": ["BoltzTraP2 interpolated the bands from 36 k-points that symmetry leaves distinct, and misses further points near the edges by about 5 meV.", "Each mass is that of one parabolic band with as many electrons and the same conductivity or Seebeck coefficient.", "The values without an axis are for grains of all orientations side by side.", "While one sign of carrier conducts, the coefficient depends on how the relaxation time changes with energy, and not on its length. The second set of values has scattering in proportion to the density of states, which in doped crystals missed measurements by more, nearly always falling short, and sometimes had the wrong sign.", "Doping only moves the Fermi level in the static crystal's bands, which is crude at 10²¹ per cm³. Phonon drag and polarons are left out, and whether the crystal can be so doped or so heated isn't calculated.", "The remaining notes are on the crystal's structure and ground state.", "In our tests on compounds of Rh, Ir, Pd, Pt or Au with oxygen or a halogen, the gap in r²SCAN was typically 30 to 50% narrower than HSE06's, which may itself be too wide."], "caution": "Some of these results are doubtful; see the notes after them.", "structure": {"cell": {"a": 8.128, "c": 22.187}, "sites": [["Rh", "6c", 0, 0, 0.1432], ["Rh", "6c", 0, 0, 0.346], ["S", "18f", 0.0021, 0.2933, 0.7495], ["O", "18f", 0.0021, 0.7873, 0.1909], ["O", "18f", 0.0529, 0.2163, 0.0869], ["O", "18f", 0.0976, 0.2357, 0.3999], ["O", "18f", 0.0963, 0.5279, 0.3701]], "relaxed_in": "r²SCAN", "starting_structure": "a calculated one from the Materials Cloud three-dimensional crystals database, as copied in the data set Massive Atomic Diversity"}, "values": {"net_doping_per_cm3": [1e+18, 1e+19, 1e+20, 1e+21], "seebeck_coefficient_microvolt_per_K": {"300 K": [-745, -546, -347, -146], "600 K": [-790, -591, -393, -193], "900 K": [-816, -618, -419, -219]}, "seebeck_coefficient_with_scattering_by_density_of_states_microvolt_per_K": {"300 K": [-716, -518, -320, -123], "600 K": [-774, -576, -377, -178], "900 K": [-807, -608, -410, -211]}, "seebeck_coefficient_by_axis_microvolt_per_K": {"a": {"300 K": [-741, -542, -344, -142], "600 K": [-788, -590, -391, -191], "900 K": [-815, -617, -418, -219]}, "c": {"300 K": [-752, -554, -355, -153], "600 K": [-793, -595, -396, -195], "900 K": [-817, -619, -420, -220]}}, "conductivity_over_relaxation_time_1e18_per_ohm_m_s": {"300 K": [0.0053, 0.053, 0.52, 4.7], "600 K": [0.0032, 0.032, 0.32, 2.9], "900 K": [0.0022, 0.022, 0.22, 2.0]}, "conductivity_over_relaxation_time_by_axis_1e18_per_ohm_m_s": {"a": {"300 K": [0.0053, 0.053, 0.52, 4.6], "600 K": [0.0031, 0.031, 0.31, 2.8], "900 K": [0.0022, 0.022, 0.21, 2.0]}, "c": {"300 K": [0.0053, 0.053, 0.53, 4.8], "600 K": [0.0034, 0.034, 0.33, 3.0], "900 K": [0.0024, 0.024, 0.23, 2.2]}}, "fermi_level_above_the_conduction_band_bottom_eV": {"300 K": [-0.17, -0.11, -0.05, 0.02], "600 K": [-0.4, -0.28, -0.16, -0.03], "900 K": [-0.63, -0.46, -0.28, -0.09]}, "conductivity_mass_in_electron_masses": {"300 K": [5.3, 5.3, 5.4, 6.1], "600 K": [8.8, 8.8, 8.9, 9.9], "900 K": [13, 13, 13, 14]}, "seebeck_mass_in_electron_masses": {"300 K": [7.0, 7.0, 6.9, 5.9], "600 K": [5.0, 5.0, 4.9, 4.5], "900 K": [4.1, 4.1, 4.0, 3.8]}, "highest_power_factor_over_relaxation_time_1e10_W_per_m_K2_s": {"300 K": 11, "600 K": 11, "900 K": 9.7}, "doping_at_that_power_factor_per_cm3": {"300 K": 6e+20, "600 K": 1e+21, "900 K": 1e+21}, "seebeck_coefficient_at_that_power_factor_microvolt_per_K": {"300 K": -194, "600 K": -196, "900 K": -219}, "gap_of_these_bands_eV": 3.61}, "ground_state": {"method": "r²SCAN", "program": "dft", "energy_above_hull_meV_per_atom": 0, "magnetic_order": "none"}, "notes_on_the_results": {"notes": ["The electrons are so heavy that they may hop rather than move in bands, which the calculation assumes.", "The bands are r²SCAN's, corrected by a fit to HSE06's own levels at 23 k-points. Near the edges the fit misses a point that is left out of it by about 4 meV, on average.", "The bands have a gap of 3.61 eV, against a gap of 1.98 eV in r²SCAN with spin–orbit coupling.", "Within 0.3 eV of their bottom, the conduction bands have minima at Γ (one valley, shared by 2 bands), at Γ (one valley, shared by 2 bands, 0.15 eV higher) and at the zone-boundary point k = (0, 0.5, 1) (3 valleys, 0.16 eV higher). Here k is in the reciprocal axes of the conventional cell. Valleys with a barrier of under 15 meV between them count as one.", "The highest power factor is sought among the dopings of 10¹⁷ to 10²¹ per cm³ that give the coefficient the carriers' own sign, and leave the Fermi level within 0.5 eV of the gap. At 900 K it is still rising at one of those limits."]}, "run_times": {"this_property": ["r²SCAN+SOC single point with band energies, 4 runs (34 atoms, 25 k-points): from 15 s (bands at 4 k-points) to 61 s (bands at 43 k-points) on 16 vCPUs (AMD EPYC), summing to 2.2 min.", "Gaussian-process model of a hybrid's correction to the bands, 3 runs: 1 to 2 s each on 4 vCPUs (AMD EPYC), summing to 5 s.", "HSE06+SOC single point with band energies, 3 runs (34 atoms, 2×2×2 k-mesh, light settings): from 44 s (bands at 1 k-point) to 2.6 min (bands at 9 k-points) on 32 vCPUs (AMD EPYC), summing to 5.6 min.", "BoltzTraP2, band interpolation and Boltzmann transport (34 atoms, 20 bands, 36 irreducible k-points): 6 s on 4 vCPUs (AMD EPYC).", "BoltzTraP2, band interpolation and search for valleys (34 atoms, 20 bands, 36 irreducible k-points): 2 s on 4 vCPUs (AMD EPYC).", "Together these used 3.6 vCPU-hours."]}}